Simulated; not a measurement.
{"formula": "CaGa2S4", "space_group": "Fddd", "property": "point defect", "of": {"defect": "Ni on Ga's site", "site": ["Ga", "32h", 0.1243, 0.2617, 0.7507]}, "method": {"name": "r²SCAN supercell at one k-point, searched from several starting structures in PBEsol, corrected for its size, and set against HSE06's band edges", "program": "VASP 6.6.1, with our DFT code for the band edges and the permittivity, and pydefect 0.10.1 for the correction", "known_error": "Twenty-nine levels of Ti to Cu, nearly all in tetrahedral semiconductors, were 0.2 eV from measured ones on average, but both in gaps of over 3.5 eV were 0.8 too high; formation energies were 0.5 eV off for Schottky and Frenkel pairs, nearly all in halides, and a like calculation of neutral oxygen vacancies was 0.8 eV off."}, "notes": ["The remaining notes are on the crystal's structure and ground state.", "The gap in r²SCAN is typically 20 to 30% too narrow, by our tests."], "caution": "Some of these results are doubtful; see the notes after them.", "values": {"host_band_gap_eV": 3.95, "stable_charges": [1, 0, -1, -2], "transition_levels": [{"charges": "+1/0", "above_valence_band_eV": 0.57, "below_conduction_band_eV": 3.38}, {"charges": "0/-1", "above_valence_band_eV": 1.28, "below_conduction_band_eV": 2.67}, {"charges": "-1/-2", "above_valence_band_eV": 3.3, "below_conduction_band_eV": 0.65}], "formation_energy_with_fermi_level_at_valence_band_top_eV": {"+1": 0.76, "0": 1.34, "-1": 2.62, "-2": 5.92, "-3": 10.04}, "formation_energy_with_fermi_level_in_mid_gap_eV": 0.65, "growth_for_these_energies": {"favours_the_defect": "most", "chemical_potentials_from_elements_at_0_K_eV": {"Ni": -0.82, "Ga": -1.81}, "in_equilibrium_with": ["solid CaS from the Materials Project", "solid Ni₃S₄ from the Materials Project", "solid NiS₂ from the Materials Project"]}, "unpaired_electrons": {"+1": 0, "0": null, "-1": 2, "-2": 1}, "capture_of_a_carrier": {"charge_before": 0, "captures": "electron", "zero_phonon_line_eV": 2.67, "relaxation_energy_eV": 0.47, "mean_phonon_energy_meV": 31, "huang_rhys_factor": 15.4, "classical_barrier_to_nonradiative_capture_eV": 2.53, "emission_peak_if_radiative_eV": 2.19, "emission_width_at_300_K_eV": 0.39}}, "structure": {"origin_choice": 2, "cell": {"a": 12.15, "b": 20.129, "c": 20.23}, "sites": [["Ca", "8a", 0.125, 0.125, 0.125], ["Ca", "8b", 0.125, 0.125, 0.625], ["Ca", "16g", 0.125, 0.125, 0.3728], ["Ga", "32h", 0.0861, 0.3043, 0.2498], ["Ga", "32h", 0.1243, 0.2617, 0.7507], ["S", "32h", 0.0008, 0.3439, 0.4986], ["S", "32h", 0.0015, 0.2502, 0.6653], ["S", "32h", 0.0014, 0.0002, 0.9147], ["S", "32h", 0.0158, 0.0814, 0.7512]], "relaxed_in": "r²SCAN", "starting_structure": "a calculated one from the Materials Project"}, "ground_state": {"method": "r²SCAN", "program": "our DFT code", "energy_above_hull_meV_per_atom": 0, "magnetic_order": "none"}, "notes_on_the_results": {"notes": ["Charges from +1 to −3 were calculated, in a supercell of 56 atoms whose images lie 11.8 Å apart. There, at one mean-value k-point, away from Γ, VASP relaxed 28 defect structures with PBEsol, and then, with r²SCAN, the best at each charge that the defect held. A relaxation stops, often at its first step in the second functional, once it is predicted to gain under 4 meV more in the first or 8 meV in the second, and that gain is counted. One that runs out of steps may have up to 50 meV left. The size correction (after Kumagai and Oba) uses a static permittivity of 8.9 to 11.3 by axis. Of two sites it is on the one that is lowest at a charge of −1, by 0.03 eV in PBEsol. Its other charges were started only there, and on another site its levels may differ.", "Aligned by the mean electrostatic potential, HSE06's valence-band top lies 0.39 eV below r²SCAN's, and its conduction-band bottom 0.34 eV above r²SCAN's, whose gap is 3.22 eV with the supercell's settings. Unless it is said below, a deep level stays put while those edges move, so its depth changes by that edge's shift.", "At a charge of −1, with two unpaired electrons and 81% of the atoms' spin on one Ni, it has 4 S at 2.23 to 2.31 Å, where Ga had 4 S at 2.25 to 2.30 Å. At a charge of −2, with one unpaired electron and 88% of the atoms' spin on one Ni, it has 4 S at 2.23 to 2.32 Å, where Ga had 4 S at 2.25 to 2.30 Å. At a charge of 0, with three unpaired electrons and 64% of the atoms' spin on one Ni, it has 4 S at 2.19 to 2.24 Å, where Ga had 4 S at 2.25 to 2.30 Å. At a charge of +1, it has 4 S at 2.13 Å, where Ga had 4 S at 2.25 to 2.30 Å.", "At a charge of −3 it or the atoms near it can rearrange, but the best such structure that was found misses being stable by 0.16 eV where it comes nearest: it has 4 S at 2.17 to 2.26 Å, where Ga had 4 S at 2.25 to 2.30 Å (of which 1 S is now 3.89 Å away), and lies 1.4 Å off the site.", "At a charge of 0 the defect can capture an electron from the conduction-band bottom, which frees 2.67 eV. The atoms then move, by 2.3 amu^½ Å in mass-weighted distance, and give 0.47 eV to phonons, so the emission peaks at 2.19 eV. Of that relaxation, 0.21 eV is the correction for the cell's size, mostly for the ions' polarisation beyond it. The motion and its forces are only those within the cell. By the forces that set off that motion, the phonons' mean energy is 31 meV, and so the Huang–Rhys factor is 15. That makes the band 0.28 eV wide at half its height in the cold, and 0.39 eV at 300 K. The two states' parabolas cross 2.5 eV up, which is the classical barrier to capture without light. Any error in HSE06's gap passes into these energies. Stiff modes rule the phonons' mean energy, so the Huang–Rhys factor is a lower bound. This isn't the light of a transition within Ni's own d or f shells, which wasn't calculated. The electron is taken from its band's edge, though by this method it first traps itself in this crystal, by perhaps 0.17 eV, which would lower the zero-phonon line by as much. In our tests in GaN, this method's emission peaks were 0.15 to 0.9 eV too low.", "Where Ni has a partly filled d or f shell, its levels are less sure, since r²SCAN misplaces such a shell. The spin isn't settled, since with one unpaired electron the charge of 0 lies only about 0.07 eV higher than with three.", "With the Fermi level less than 1.33 eV below the conduction-band bottom its energy is below zero, so it would form until it had pushed the Fermi level back.", "The size correction reaches 1.6 eV, so the energy at a charge of −3 is less sure. Only the nearest neighbours are listed, so longer bonds may be left out. HSE06 often makes so wide a gap too narrow, by a few tenths of an eV or, in the widest, by over 2 eV, so levels may lie further from one edge or both than is given, and one just inside the true gap may be missed. The edges' error also passes into the formation energies of charged states, and of those with a shallow or localised carrier."]}, "run_times": {"this_property": ["Our DFT code, r²SCAN single point (56 atoms, 2×2×2 k-mesh): 32 s on 4 vCPUs (AMD EPYC).", "Our DFT code, HSE06 single point with band energies (56 atoms, 4 k-points, bands at 4 k-points): 9.2 min on 32 vCPUs (AMD EPYC).", "Our DFT code, r²SCAN single point with band energies (56 atoms, 3×3×3 k-mesh, bands at 4 k-points): 23 s on 16 vCPUs (AMD EPYC).", "Our DFT code, r²SCAN DFPT Γ-point phonons, permittivity and Born charges with their ground state (56 atoms, 2×2×2 k-mesh, further k-points of its own for the field's response): 4.0 min on 16 vCPUs (AMD EPYC).", "pydefect, finite-size charge corrections, 31 runs: 2 to 3 s each on 4 vCPUs, summing to 69 s.", "Its runs, timed or not, include those on the perfect crystal, and any on an element, but not those behind its hull of competing phases."]}}